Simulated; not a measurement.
{"formula": "Ti5NbRu6", "space_group": "Immm", "property": "plasma frequency and Fermi velocity", "method": {"name": "r²SCAN", "program": "The DFT code and BoltzTraP2 26.3.1", "known_error": "In our tests on 28 metals, its plasma frequencies missed the measured ones by 13% in the median and were mostly too high, most of all in the magnets Fe and FeSn, at 1.7 and 2.6 times the measured."}, "notes": ["BoltzTraP2 interpolated the bands from 1331 irreducible k-points. The sums over the Fermi surface are at 300 K, without spin–orbit coupling. The plasma frequency is Drude's, unscreened. All electrons are taken to have one mean free path λ, which isn't calculated. Correlations that make electrons heavier are left out."], "structure": {"cell": {"a": 4.358, "b": 6.164, "c": 13.073}, "sites": [["Ti", "2a", 0, 0, 0], ["Ti", "4i", 0, 0, 0.3318], ["Ti", "4j", 0.5, 0, 0.1671], ["Nb", "2d", 0.5, 0, 0.5], ["Ru", "4h", 0, 0.2528, 0.5], ["Ru", "8l", 0, 0.2487, 0.1674]], "relaxed_in": "r²SCAN", "starting_structure": "a calculated one from the Alexandria database"}, "values": {"plasma_frequency_eV": 4.32, "rms_fermi_velocity_1e5_m_per_s": 6.21, "resistivity_times_mean_free_path_1e-16_ohm_m2": 16.9, "lowest_plasma_frequency_eV": 4.04, "highest_plasma_frequency_eV": 4.56, "resistivity_times_mean_free_path_along_best_axis_1e-16_ohm_m2": 15.1, "resistivity_times_mean_free_path_along_worst_axis_1e-16_ohm_m2": 19.4}, "ground_state": {"method": "r²SCAN", "program": "dft", "energy_above_hull_meV_per_atom": 3, "magnetic_order": "none"}, "notes_on_the_results": {"notes": ["The plasma frequency is 4.56 eV along b, 4.34 along c and 4.04 along a, with a root mean square of 4.32. On their own k-mesh, these sums have 0.27 states per eV and atom at the Fermi level.", "The resistivity times λ is 15.1 × 10⁻¹⁶ Ω m² along b, 16.7 along c and 19.4 along a, with a harmonic mean of 16.9."]}, "run_times": {"this_property": ["r²SCAN single point with band energies, 8 runs (12 atoms, 243 k-points): from 9 s (bands at 77 k-points) to 26 s (bands at 666 k-points) on 16 vCPUs (AMD EPYC), summing to 2.6 min.", "BoltzTraP2, band interpolation and Boltzmann transport, 4 runs (12 atoms, 8 bands): from 5 s (77 irreducible k-points) to 12 s (1,331 irreducible k-points) on 4 vCPUs (AMD EPYC), summing to 28 s.", "Together these used 43 vCPU-minutes."]}}